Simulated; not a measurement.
{"formula": "CdSnF6", "space_group": "R-3", "property": "point defect", "of": {"defect": "O on F's site"}, "method": {"name": "HSE06 supercell at one k-point, with the atoms held where r²SCAN left them after a search in PBEsol, and corrected for its size", "program": "VASP 6.6.1, with our DFT code for the band gap and the permittivities, and pydefect 0.10.1 for the correction"}, "notes": ["Charges from +1 to −1 were calculated, in a supercell of 48 atoms whose images lie 9.5 Å apart. There, at one mean-value k-point, away from Γ, VASP relaxed eleven defect structures with PBEsol, and then, with r²SCAN, the best at each charge that the defect held. A relaxation stops, often at its first step in the second functional, once it is predicted to gain under 4 meV more in the first or 8 meV in the second, and that gain is counted. One that runs out of steps may have up to 50 meV left. The size correction (after Kumagai and Oba) uses a static permittivity of 5.4 to 6.0 by axis.", "VASP then ran HSE06 on three of the defect's structures and on the perfect cell, with the atoms held. Those are the states that were stable in r²SCAN or might become so, and the hybrid hasn't tested any other charge. The valence-band top is the perfect cell's highest level, moved by r²SCAN's step from its k-point to the true top, and the gap of 6.3 eV is HSE06's by our DFT code. These values leave out spin–orbit coupling, which hardly changes the ground state's gap.", "Each charge's spin was chosen at a k-point that splits degenerate levels, and in PBEsol unless another came close there, so a higher one may be the true one. Only the nearest neighbours are listed, so longer bonds may be left out.", "The remaining notes are on the crystal's structure and ground state.", "The gap of a halide in r²SCAN is typically 25 to 35% too narrow, by our tests."], "caution": "Some of these results are doubtful; see the notes after them.", "structure": {"cell": {"a": 5.287, "c": 14.849}, "sites": [["Cd", "3a", 0, 0, 0], ["Sn", "3b", 0, 0, 0.5], ["F", "18f", 0.0158, 0.3109, 0.5775]], "relaxed_in": "r²SCAN", "starting_structure": "a calculated one from the Materials Project"}, "values": {"host_band_gap_eV": 6.25, "stable_charges": [1, 0, -1], "transition_levels": [{"charges": "+1/0", "above_valence_band_eV": 1.67, "below_conduction_band_eV": 4.58}, {"charges": "0/-1", "above_valence_band_eV": 4.22, "below_conduction_band_eV": 2.04}]}, "ground_state": {"method": "r²SCAN", "program": "our DFT code", "energy_above_hull_meV_per_atom": 0, "magnetic_order": "none"}, "notes_on_the_results": {"notes": ["As the Fermi level rises through the gap, the defect's charge goes from +1 to 0, then −1. (+1/0) lies 1.67 eV above the valence-band top and 4.58 eV below the conduction-band bottom. (0/−1) lies 4.22 eV above the valence-band top and 2.04 eV below the conduction-band bottom.", "Counting from the valence-band top, the study from r²SCAN's energies, in the same gap, has (+1/0) at 1.74 eV; (0/−1) at 4.04 eV.", "At a charge of −1, it has 1 Sn at 1.90 Å and 1 Cd at 2.08 Å, where F had 1 Sn at 1.97 Å and 1 Cd at 2.23 Å, and lies 0.3 Å off the site. At a charge of 0, with one unpaired electron and 96% of the atoms' spin on one O, it has 1 Sn at 2.02 Å and 1 Cd at 2.21 Å, where F had 1 Sn at 1.97 Å and 1 Cd at 2.23 Å. At a charge of +1, with two unpaired electrons and 91% of the atoms' spin on one O, it has 1 Sn at 2.29 Å, 3 F at 2.41 to 2.78 Å and 1 Cd at 2.51 Å, where F had 1 Sn at 1.97 Å, 1 Cd at 2.23 Å and 1 F at 2.81 Å, and lies 0.4 Å off the site.", "HSE06 often makes so wide a gap too narrow, by a few tenths of an eV or, in the widest, by over 2 eV, so levels may lie further from one edge or both than is given, and one just inside the true gap may be missed."], "on_the_method": {"known_error": "Only two deep acceptors' levels were checked, which were 0.06 and 0.13 eV deeper than measured."}}, "run_times": {"this_property": ["Our DFT code, r²SCAN single point (8 atoms, 98 k-points): 4 s on 4 vCPUs (AMD EPYC 9R45).", "Our DFT code, HSE06 single point with band energies (8 atoms, 50 k-points, bands at 1 k-point): 19 s on 16 vCPUs (AMD EPYC).", "Our DFT code, r²SCAN single point with band energies (8 atoms, 196 k-points, bands at 4 k-points): 7 s on 4 vCPUs (Intel Xeon).", "Our DFT code, r²SCAN DFPT Γ-point phonons, permittivity and Born charges with their ground state (8 atoms, 98 k-points, further k-points of its own for the field's response): 18 s on 16 vCPUs (AMD EPYC).", "pydefect, finite-size charge corrections, 12 runs: 2 to 3 s each on 4 vCPUs (AMD EPYC), summing to 31 s.", "Its runs, timed or not, include those on the perfect crystal, and the semilocal search for the defect's structures."]}}